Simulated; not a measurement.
{"formula": "Mg7Ag2", "space_group": "P-3m1", "property": "relaxed structure and formation energy", "method": {"name": "r²SCAN", "program": "dft", "known_error": "On alloys and other crystals with few anions or none in our tests, it missed measured formation enthalpies by 0.05 eV per atom and volumes by 1.5% on average. Its competing phases and elements may have used any of our builds. Put on one zero, their energies agreed within 0.13 meV per atom in nine of ten, but about one magnetic run in fifty ended in another state."}, "notes": ["A learned potential took the relaxation's first steps, and DFT finished it. No distortion of lower symmetry was looked for, except any that an order of spins or orbitals brings, so the crystal may be unstable against one.", "The hull is built from a list of measured and predicted phases of these elements, in the same method. Most of those were relaxed by a learned potential and then loosely by DFT, which in a few left the potential's cell as it was.", "In our tests the cohesive energies of 22 transition metals missed by 0.4 eV per atom on average, and a compound carries its elements' errors in proportion.", "The states at the Fermi level are averaged over about 0.1 eV.", "A label such as Mg1 counts that element's sites, in the structure's order.", "The formation energy is relative to hcp Mg and fcc Ag.", "Our list of phases has no other structure of this formula, so none was compared."], "structure": {"cell": {"a": 4.84, "c": 8.961}, "sites": [["Mg", "1a", 0, 0, 0], ["Mg", "2c", 0, 0, 0.3308], ["Mg", "2d", "1/3", "2/3", 0.1874], ["Mg", "2d", "1/3", "2/3", 0.5541], ["Ag", "2d", "1/3", "2/3", 0.866]], "relaxed_in": "r²SCAN", "before_relaxation": {"source": "a calculated one from the Alexandria database", "space_group": "P-3m1", "cell": {"a": 4.902, "c": 8.909}, "sites": [["Mg", "1a", 0, 0, 0], ["Mg", "2c", 0, 0, 0.3322], ["Mg", "2d", "1/3", "2/3", 0.1896], ["Mg", "2d", "1/3", "2/3", 0.551], ["Ag", "2d", "1/3", "2/3", 0.8657]]}}, "values": {"formation_energy_eV_per_atom": -0.079, "energy_above_hull_meV_per_atom": 41, "cohesive_energy_eV_per_atom": 2.05, "band_gap_eV": 0.0, "states_at_fermi_level_per_eV_per_atom": 0.29, "unenhanced_sommerfeld_coefficient_mJ_per_K2_per_mol_of_atoms": 0.69, "density_g_per_cm3": 3.53, "volume_Å3_per_atom": 20.2, "magnetic_order": "none", "dimensions_of_bonding": 3, "is_polar": false, "nearest_neighbours_Å": {"Mg–Ag": 2.79, "Mg–Mg": 2.96}, "neighbours": {"Mg1": "8 Mg (2 at 2.96 and 6 at 3.26 Å) and 6 Ag at 3.04 Å", "Mg2": "11 Mg at 2.96 to 3.44 Å and 3 Ag at 3.30 Å", "Mg3": "4 Ag (3 at 2.83 and 1 at 2.88 Å) and 7 Mg (3 at 3.08, 3 at 3.26 and 1 at 3.29 Å)", "Mg4": "1 Ag at 2.79 Å and 10 Mg at 2.96 to 3.44 Å", "Ag": "11 Mg at 2.79 to 3.30 Å"}, "shortest_distances_of_other_pairs_Å": {"Ag–Ag": 3.68}, "lowest_mixture_of_other_formulas": [{"formula": "Mg26Ag7", "space_group": "Fm-3", "share_of_atoms": 0.917, "formation_energy_eV_per_atom": -0.117, "structure_is_from": "the Materials Project"}, {"formula": "Mg2Ag", "space_group": "Fd-3m", "share_of_atoms": 0.083, "formation_energy_eV_per_atom": -0.16, "structure_is_from": "Alexandria"}], "energy_above_that_mixture_meV_per_atom": 41}, "notes_on_the_results": {"notes": ["The relaxed crystal is itself among the listed phases, one from Alexandria.", "No moments survive from a start with parallel spins."]}, "run_times": {"relaxation_and_ground_state": ["The learned potential PET-MAD, first guess at the structure, which DFT may not use (9 atoms): 10 s on 4 vCPUs (Intel Xeon).", "r²SCAN single point, 4 runs (9 atoms): from 5 s (75 k-points, spin-polarised) to 20 s (576 k-points) on 4 vCPUs, summing to 49 s.", "r²SCAN relaxation, 2 runs (9 atoms, 4 steps): 10 s (243 k-points) and 29 s (576 k-points) on 4 vCPUs (Intel Xeon).", "r²SCAN single point with band energies (9 atoms, 288 k-points, bands at 161 k-points): 16 s on 4 vCPUs (Intel Xeon 6975P-C).", "Together these used 7.6 vCPU-minutes."]}}